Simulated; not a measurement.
{"formula": "La3Au3Zn8", "space_group": "C2/m", "property": "optical response and colour of a metal", "method": {"name": "r²SCAN", "program": "dft", "known_error": "In our tests on 21 metals, its reflectance near 633 nm missed the measured one by 4 percentage points in the median, but by 19 to 28 in copper, TiN and AuAl₂, and in an earlier test by 38 in VN."}, "notes": ["The spectrum is that of independent particles, without local fields or spin–orbit coupling. The free electrons' damping isn't calculated, but taken as 0.1 eV. The transitions between bands are smeared by 0.1 eV, and their lifetimes, which would smooth peaks and dips, are left out.", "A reflectance is a flat surface's at normal incidence, and the colour is that of its mirror reflection in daylight. They and ε are means over polarisations. The film is free-standing and has that mean ε, and the sunlight is AM1.5G. The sphere is far smaller than the wavelength, and a value for a range is a mean over photon energy.", "r²SCAN puts the filled d bands of Au too high, so any transitions from them begin too low, in a true metal by some tenths of an eV. r²SCAN misplaces the f levels of La, so the transitions from or to them are unreliable.", "The lowest plasmon is taken as the first energy at which ε₁ rises through zero with an ε₂ under 2, or under 5 if that zero is sharp. The strongest peak of energy loss can lie far higher. Over 8 eV ε₁ often grazes zero, so the plasmon can be many eV wide, and another zero could have counted. Its energy hasn't been tested against measurement."], "structure": {"cell": {"a": 16.018, "b": 4.49, "c": 9.186, "beta": 123.43}, "sites": [["La", "2a", 0, 0, 0], ["La", "4i", 0.296, 0, 0.3029], ["Au", "2c", 0, 0, 0.5], ["Au", "4i", 0.3443, 0, 0.9849], ["Zn", "4i", 0.1341, 0, 0.4147], ["Zn", "4i", 0.1369, 0, 0.846], ["Zn", "4i", 0.3396, 0, 0.692], ["Zn", "4i", 0.4992, 0, 0.6847]], "relaxed_in": "r²SCAN", "starting_structure": "a calculated one from the Alexandria database"}, "values": {"unscreened_plasma_energy_of_free_electrons_eV": 3.4, "least_unscreened_plasma_energy_over_polarisations_eV": 2.54, "polarisation_of_plasmon_and_onset": "in the direction in which the crystal conducts best", "lowest_plasmon_eV": 12.27, "interband_onset_eV": null, "reflectance_percent": {"450 nm": 60, "550 nm": 63, "633 nm": 62, "650 nm": 62}, "permittivity_at_633_nm": {"ε1": -7.3, "ε2": 22}, "interband_ε2": {"0.5 eV": 94, "0.75 eV": 60, "1 eV": 46, "1.25 eV": 34, "1.5 eV": 27, "2 eV": 21, "3 eV": 8.9, "5 eV": 7.6}, "plasmonic_quality_−ε1/ε2_at_633_nm": 0.33, "colour_CIELAB": {"L*": 83, "a*": -1, "b*": 2, "C*": 2}, "sunlight_absorbed_by_an_opaque_piece_percent": 35, "daylight_through_a_10_nm_film_percent": 23, "width_of_hyperbolic_range_eV": 0.0, "absorption_of_a_small_sphere_in_water_um2_per_um3": {"400 to 700 nm": 19, "700 to 1350 nm": 4.5}, "mean_interband_ε2_from_800_to_2500_nm": 49}, "ground_state": {"method": "r²SCAN", "program": "dft", "energy_above_hull_meV_per_atom": 14, "magnetic_order": "none"}, "notes_on_the_results": {"notes": ["The free electrons' plasma energy is 3.40 eV (4.2 along b, 3.3 at 53° from a and 2.5 at 20° from c). The plasmon is given for light polarised in the direction in which the crystal conducts best. That polarisation's ε₁ first rises through zero at 3.79 eV, but with an ε₂ of 6.7 that is too damped to count as a plasmon. The lowest zero that is sharp, or has little loss, is the plasmon at 12.27 eV.", "For light polarised in the direction in which the crystal conducts best, the ε₂ of the transitions between bands is already over 1 at 0.3 eV, the lowest energy that is looked at, so no onset is given. A clear window, in which it stays under 1 just above the plasmon, is looked for only where the plasmon lies under 5 eV.", "At 633 nm, depending on the polarisation, the reflectance runs from 59 to 65%, a contrast of 6 points.", "The absorption of a small sphere of it in water has no strong, clear peak between 0.5 and 5 eV, but rises to 67 μm² per μm³ by 5 eV. The sphere's plasmon needs ε₁ near −3.5 and a small ε₂.", "From 4.18 eV to 4.89 eV, ε₁ is negative for one polarisation and positive for another, and that is the widest of several such stretches. But to count as hyperbolic it has to be larger in size than ε₂ in both, and no such range is 0.05 eV wide. Within that stretch it comes nearest at 4.36 eV, where ε is −1.4 + 7.7i at 19° from a and 0.52 + 7.4i along b."]}, "run_times": {"this_property": ["r²SCAN single point with independent-particle optics (14 atoms, 240 k-points, 211 bands, k·p interpolation between the k-points): 99 s on 16 vCPUs (AMD EPYC)."]}}